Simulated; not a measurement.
{"formula": "VMnRuGa", "space_group": "F-43m", "property": "magnetic ground state among collinear orders", "method": {"name": "r²SCAN", "program": "dft", "known_error": "On metals of V to Ni other than oxides and halides in our tests, it told rightly whether a magnet has a net moment or is an antiferromagnet in 82 of 96, made strong magnets' net moments 14% too large on average, and gave moments to 13 of 22 that have no magnetic order. Its competing phases and elements may have used any of our builds. Put on one zero, their energies agreed within 0.13 meV per atom in nine of ten, but about one magnetic run in fifty ended in another state."}, "notes": ["The moments are spins alone, and a site's is that within a sphere whose radius is about 0.4 of its atom's shortest bond.", "Plain r²SCAN's moments in the antiferromagnetic metals that we tested were about right where the measured ones are large, but 1 to 2 μB too high where those are about 2 μB or less. Plain r²SCAN also gives moments, small or large, to many metals that have no magnetic order."], "caution": "Some of these results are doubtful; see the notes after them.", "structure": {"cell": {"a": 5.97}, "sites": [["V", "4a", 0, 0, 0], ["Mn", "4c", 0.25, 0.25, 0.25], ["Ru", "4d", 0.75, 0.75, 0.75], ["Ga", "4b", 0.5, 0.5, 0.5]], "relaxed_in": "r²SCAN", "starting_structure": "a calculated one from the Open Quantum Materials Database"}, "values": {"magnetic_order": "antiferromagnetic", "kind_of_order_is_decided_in_this_method": true, "net_moment_μB_per_formula_unit": 0.0, "site_moments_μB": {"V": [0.58, -0.58], "Mn": [3.08, -3.08], "Ru": [0.11, -0.11]}, "list_of_orders": [{"order": "the ground state's order (spins opposed in 3/4 of the Mn–V pairs at 2.57 Å, half of the V–V pairs at 4.20 Å and half of the Mn–Mn pairs at 4.20 Å)", "energy_meV_per_magnetic_atom": -1.5}, {"order": "Mn opposed to V (spins opposed in all of the Mn–V pairs at 2.57 Å, none of the V–V pairs at 4.20 Å and none of the Mn–Mn pairs at 4.20 Å) (1.2 μB on V and 2.4 μB on Mn)", "energy_meV_per_magnetic_atom": 0}, {"order": "spins opposed in 3/4 of the Mn–V pairs at 2.57 Å, none of the V–V pairs at 4.20 Å and half of the Mn–Mn pairs at 4.20 Å", "energy_meV_per_magnetic_atom": 22}]}, "ground_state": {"method": "r²SCAN", "program": "dft", "energy_above_hull_meV_per_atom": 90}, "notes_on_the_results": {"notes": ["By their coarse meshes of k-points, the list's energies can be several meV off.", "Spins are opposed in 3/4 of the Mn–V pairs at 2.58 Å.", "This is the lowest state found from 14 collinear starts. The list's distances and energies, per V or Mn atom, are from rougher runs with fewer k-points, on the structure relaxed from parallel spins. With the two compared states relaxed and with the full k-points, this state lies 15.0 meV per V or Mn atom below the state that parallel spins led to. Some spins of a parallel start turned over by themselves, so there is no relaxed parallel state to compare with. The list leaves out further states, from +22 up.", "In its magnetic order, a distortion strains the crystal by up to 1.2% and shifts atoms by up to 0.04 Å, which is averaged out in the structure that is given."]}}